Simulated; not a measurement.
{"formula": "YScO3", "space_group": "Pnma", "property": "point defect", "of": {"defect": "interstitial Sc"}, "method": {"name": "DD-RSH-CAM supercell at one k-point, with the atoms held where r²SCAN left them after a search in PBEsol, and corrected for its size", "program": "VASP 6.6.1, with our DFT code for the band gap and the permittivities, and pydefect 0.10.1 for the correction", "known_error": "This sort of defect wasn't checked systematically, but donors' levels deeper than 0.1 eV were 0.4 eV from measured ones on average, and anion vacancies' 0.2 eV."}, "notes": ["Charges from +3 to −3 were calculated, in a supercell of 80 atoms whose images lie 10.8 Å apart. There, at one mean-value k-point, away from Γ, VASP relaxed 17 defect structures with PBEsol, and then, with r²SCAN, the best at each charge that the defect held. A relaxation stops, often at its first step in the second functional, once it is predicted to gain under 4 meV more in the first or 8 meV in the second, and that gain is counted. One that runs out of steps may have up to 50 meV left. The size correction (after Kumagai and Oba) uses a static permittivity of 21 to 34 by axis.", "Where Sc has a partly filled d or f shell, its levels are less sure, since its structures and spins are r²SCAN's, and a hybrid too can misplace such a shell.", "Each charge's spin was chosen in PBEsol, at a k-point that splits degenerate levels, so a higher one may be the true one. Only its likeliest places were calculated, so a lower one may have been missed. Only the nearest neighbours are listed, so longer bonds may be left out.", "In our tests on nine oxides of Zn, Cd or main-group metals, DD-RSH-CAM's gap was always wider than the measured one, by 0.7 eV on average. So this gap may be too wide, and levels may lie nearer one edge or both than is given.", "The remaining notes are on the crystal's structure and ground state.", "The gap in r²SCAN is typically 20 to 30% too narrow, by our tests."], "caution": "Some of these results are doubtful; see the notes after them.", "structure": {"cell": {"a": 5.712, "b": 7.911, "c": 5.421}, "sites": [["Y", "4c", 0.0631, 0.25, 0.4803], ["Sc", "4a", 0, 0, 0], ["O", "4c", 0.4433, 0.25, 0.6292], ["O", "8d", 0.1939, 0.5677, 0.691]], "relaxed_in": "r²SCAN", "starting_structure": "a calculated one from the Materials Project"}, "values": {"host_band_gap_eV": 7.74, "stable_charges": null, "transition_levels": [{"charges": "+3/+2", "above_valence_band_eV": 5.2, "below_conduction_band_eV": 2.53}, {"charges": "+2/+1", "above_valence_band_eV": 5.86, "below_conduction_band_eV": 1.87}, {"charges": "+1/0", "above_valence_band_eV": 6.2, "below_conduction_band_eV": 1.53}, {"charges": "0/-2", "above_valence_band_eV": null, "below_conduction_band_eV": null}, {"charges": "-2/-3", "above_valence_band_eV": null, "below_conduction_band_eV": null}]}, "ground_state": {"method": "r²SCAN", "program": "our DFT code", "energy_above_hull_meV_per_atom": 15, "magnetic_order": "none"}, "notes_on_the_results": {"notes": ["VASP then ran DD-RSH-CAM on seven of the defect's structures and on the perfect cell, with the atoms held. Those are the states that were stable in r²SCAN or might become so, and the hybrid hasn't tested any other charge. The valence-band top is the perfect cell's highest level, moved by r²SCAN's step from its k-point to the true top, and the gap of 7.7 eV is DD-RSH-CAM's by our DFT code. DD-RSH-CAM's share of exact exchange falls from 100% at short range to 23% at long range, which is the inverse of the crystal's electronic permittivity, and is half way between at 0.3 Å.", "The study in r²SCAN has these doubts. At a charge of −2, but for the move of the conduction-band bottom to HSE06's, electrons are bound hardly more deeply than in the perfect crystal, if at all, and may lie on the host. So that charge isn't counted. Whether a charge more negative than 0 is stable isn't known, since that turns on an energy that this method can't give. The hybrid ran only on its structures, so a level beside a charge of −2 isn't settled here either.", "At a charge of −1 it was run only without spin, between two states that have spin. So a lower state there may have been missed, and the level that skips it isn't settled.", "As the Fermi level rises through the gap, the defect's charge seems to go from +3 to +2, then +1, then 0, then −2, then −3. (+3/+2) lies 5.20 eV above the valence-band top and 2.53 eV below the conduction-band bottom. (+2/+1) lies 5.86 eV above the valence-band top and 1.87 eV below the conduction-band bottom. (+1/0) lies 6.20 eV above the valence-band top and 1.53 eV below the conduction-band bottom. (0/−2) isn't settled, and came out 6.44 eV above the valence-band top and 1.30 eV below the conduction-band bottom. It takes more than one electron at once (negative U), and there the charge −1 lies 0.17 eV higher. (−2/−3) isn't settled, and came out 7.30 eV above the valence-band top and 0.44 eV below the conduction-band bottom.", "Counting from the valence-band top, the study from r²SCAN's energies, in HSE06's gap of 6.3 eV, has (+3/+2) at 4.24 eV; (+2/+1) at 4.62 eV; (+1/0) at 5.25 eV; (0/−2) at 5.37 eV; (−2/−3) at 5.80 eV. That puts (+3/+2) 2.09 eV, (+2/+1) 1.71 eV, (+1/0) 1.08 eV, (0/−2) 0.96 eV and (−2/−3) 0.53 eV below HSE06's conduction-band bottom. Not all of that study's levels are settled.", "At a charge of +3, it has 5 O at 1.88 to 2.21 Å. At a charge of +2, with one unpaired electron and 79% of the atoms' spin on one Y and one Sc, it has 5 O at 1.94 to 2.24 Å, and one Y atom has moved 0.7 Å away from it. At a charge of +1, it has 5 O at 1.94 to 2.24 Å, and one Y atom has moved 0.7 Å away from it. At a charge of 0, with one unpaired electron and 78% of the atoms' spin on three Sc, it has 5 O at 2.00 to 2.23 Å. At a charge of −2, with one unpaired electron and 72% of the atoms' spin on three Sc, it has 5 O at 2.03 to 2.26 Å, and one O atom has moved 0.9 Å away from it.", "At a charge of +3, DD-RSH-CAM leaves a force of 0.8 eV/Å, net of any in the perfect cell, on an atom, so that state might gain up to some tenths of an eV by relaxing."]}, "run_times": {"this_property": ["Our DFT code, r²SCAN DFPT permittivity and Born charges with their ground state (20 atoms, 36 k-points, further k-points of its own for the field's response): 10 s on 16 vCPUs (AMD EPYC).", "Our DFT code, RPA@r²SCAN dielectric matrix at one q-point with its ground state (20 atoms, 2 k-points, 1,022 empty bands, 150 eV screening cutoff): 17 s on 16 vCPUs (AMD EPYC).", "Our DFT code, DD-RSH-CAM single point (20 atoms, 24 k-points): 42 s on 16 vCPUs (AMD EPYC).", "Our DFT code, DD-RSH-CAM's screened stand-in single point with band energies (20 atoms, 24 k-points, bands at 1 k-point): 53 s on 16 vCPUs (AMD EPYC).", "Our DFT code, r²SCAN single point (20 atoms, 36 k-points): 6 s on 4 vCPUs (AMD EPYC).", "Our DFT code, HSE06 single point with band energies (20 atoms, 24 k-points, bands at 1 k-point): 37 s on 16 vCPUs (AMD EPYC).", "Our DFT code, r²SCAN single point with band energies (20 atoms, 90 k-points, bands at 4 k-points): 14 s on 4 vCPUs (AMD EPYC).", "Our DFT code, r²SCAN DFPT Γ-point phonons, permittivity and Born charges with their ground state (20 atoms, 36 k-points, further k-points of its own for the field's response): 38 s on 16 vCPUs (AMD EPYC).", "pydefect, finite-size charge corrections, 26 runs: 1 to 3 s each on 4 vCPUs (AMD EPYC), summing to 56 s.", "Its runs, timed or not, include those on the perfect crystal, and the semilocal search for the defect's structures."]}}